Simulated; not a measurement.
{"formula": "Au8Zn3In2", "space_group": "Cmmm", "property": "Mössbauer parameters", "of": {"nucleus": "197Au"}, "method": {"name": "r²SCAN", "program": "dft", "known_error": "Those of linear gold(I) were 11 to 38% too small, and those of square-planar gold(III) up to 1.9 mm/s off, most of all where the measured one is near zero."}, "notes": ["Spin–orbit coupling is left out, which can move the gradients at and beside Au and In. In our tests it moved some heavy elements' by next to nothing, and Bi's in Bi₂Se₃ by over half."], "caution": "Some of these results are doubtful; see the notes after them.", "values": {"sites": {"Au1": {"isomer_shift_mm_per_s": null, "quadrupole_splitting_mm_per_s": 1.77, "Vzz_1e21_V_per_m2": 16.7, "asymmetry": 0.07, "Vzz_axis": "along b"}, "Au2": {"isomer_shift_mm_per_s": null, "quadrupole_splitting_mm_per_s": 1.07, "Vzz_1e21_V_per_m2": 10.0, "asymmetry": 0.11, "Vzz_axis": "along b"}, "Au3": {"isomer_shift_mm_per_s": null, "quadrupole_splitting_mm_per_s": 1.45, "Vzz_1e21_V_per_m2": 13.4, "asymmetry": 0.3, "Vzz_axis": "at 65° to its shortest bond (to Zn)"}}}, "structure": {"cell": {"a": 7.913, "b": 15.456, "c": 4.077}, "sites": [["Au", "4i", 0, 0.1214, 0], ["Au", "4i", 0, 0.3806, 0], ["Au", "8q", 0.2434, 0.1133, 0.5], ["Zn", "2c", 0.5, 0, 0.5], ["Zn", "4g", 0.2351, 0, 0], ["In", "4j", 0, 0.2516, 0.5]], "relaxed_in": "r²SCAN", "starting_structure": "a calculated one from the Alexandria database"}, "ground_state": {"method": "r²SCAN", "program": "dft", "energy_above_hull_meV_per_atom": 60, "magnetic_order": "none"}, "notes_on_the_results": {"notes": ["The parameters are for atoms at rest. Velocities are for the γ ray of 77.3 keV. The splitting has the sign of eQVzz, for the ground level's tabulated quadrupole moment Q of +547 mb (Stone, IAEA, INDC(NDS)-0833, 2021). A site's number counts its element's sites in the structure's order.", "At Au1 the isomer shift comes out as +2.27 mm/s.", "At Au2 the isomer shift comes out as +2.07 mm/s.", "At Au2, a coarser mesh of k-points changes the quadrupole splitting by 0.08 mm/s.", "At Au3 the isomer shift comes out as +2.09 mm/s.", "By Löwdin's projections in the DFT code, Au1's d orbitals hold 9.73 electrons, and dxy + dx²−y² − (dxz + dyz)/2 − dz² is −0.02, with z along the axis of Vzz; Au2's d orbitals hold 9.73 electrons, and dxy + dx²−y² − (dxz + dyz)/2 − dz² is 0.00, with z along the axis of Vzz; Au3's d orbitals hold 9.73 electrons, and dxy + dx²−y² − (dxz + dyz)/2 − dz² is −0.02, with z along the axis of Vzz. These counts move charge from anions to cations, so they compare only between sites with like neighbours, and to about 0.03 electron. A positive imbalance makes Vzz more positive, but uneven p orbitals, which aren't counted, often outweigh it.", "The isomer shift is against a source in Pt, from the density at the nucleus by a straight line that is fitted to the measured shifts of 12 sites. It misses those by nearly a fifth of their range, so the shift isn't given as a value."]}, "run_times": {"this_property": ["r²SCAN single point with electric field gradients (13 atoms, 792 k-points): 2.5 min on 4 vCPUs (Intel Xeon).", "r²SCAN single point with electric field gradients on a coarser k-mesh as a check (13 atoms, 400 k-points): 42 s on 4 vCPUs (Intel Xeon).", "r²SCAN single point (13 atoms, 360 k-points): 30 s on 16 vCPUs (Intel Xeon).", "Together these used 21 vCPU-minutes."]}}